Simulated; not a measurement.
{"property": "core-level binding energies and their shifts (XPS)", "surface": "Si₀.₅Ge₀.₅(100)-(2×1), with one H on each dimer atom", "species": "RuO4 (ruthenium tetroxide), after a reaction on the surface. It is split into O3Ru (bonded to the surface's Ge and Si) and O (bonded to the surface's Si). Within the adsorbate 1 Ru–O bond opened. Within the slab 1 Ge–Si and 1 Si–Si bonds opened.", "structure_from": "r²SCAN+rVV10 in our DFT code relaxed it, after a search with a learned potential. That search was for the whole adsorbate and met this product on the way, so other products may lie lower, and the barrier to it wasn't calculated. In that functional it lies at -4.66 eV from the clean slab and the free adsorbate.", "series": ["Core levels of the products of the adsorption of compounds of Ru on Si₀.₅Ge₀.₅(100)-(2×1), with one H on each dimer atom, changing the ligands", "Core levels of the products of the adsorption of RuO4 on H-ended (100) faces, changing the semiconductor", "Core levels of the products of the adsorption of RuO4 on Si₀.₅Ge₀.₅(100), changing how the surface is ended"], "slab": "The slab was cut from the bulk crystal, with 7 atomic layers and an H-capped back. The lowest 2 layers and their H are held. Here its cell has 28 Si, 28 Ge, 24 H, Ru and 4 O in all, on 1.22 nm², which makes 0.82 of the added species per nm². The alloy is one random arrangement, with each layer half Ge and every dimer Si–Ge, whereas Ge gathers at a real face.", "definition": "A binding energy is the energy that takes one electron out of that atom's core shell, with the other electrons relaxed and the nuclei held, as in the main line of an X-ray photoelectron spectrum (XPS). It counts from the clean face's vacuum level, with the substrate's own lines held where they are on the clean face, as spectra are aligned in practice. A measured spectrum counts from the sample's Fermi level, and so lies several eV lower, so it's the distances between the lines here, the substrate's included, that compare with one. A shift is this line less the other, so that a positive one is a higher binding energy. Its initial-state part is the change in the depth of the shell's Kohn–Sham level without a hole, and its final-state part is the rest, which is negative where the hole is better screened. Satellites, multiplets and vibrations are left out.", "method": "Plane-wave PAW DFT in VASP 6.6.1, in r²SCAN, HSE06 and PBEsol, all on that one structure, with a cutoff of 450 eV, real-space projectors, Gaussian smearing of 0.05 eV, a shifted 2×2 mesh, and the Coulomb kernel cut off across the vacuum. The PAW files are Si_GW, Ge_d, H, Ru and O. Each energy is the difference of two self-consistent total energies, with and without the hole (ΔSCF). The hole is spherical and has no spin, and the rest of the core is frozen. The runs have no spin. The electron leaves the slab. Our own classical correction turns the thin slab, with a hole in every cell, into a thick solid with one hole. It treats the hole as a charge in a layered dielectric (after Komsa and Pasquarello, Phys. Rev. Lett. 110, 095505, 2013), whose permittivity is the slab's own answer to a field in r²SCAN. With a hole the bands' fillings are held, with few or no empty bands, so VASP's warnings of too few bands and of their order are expected. The energy is minimised until a step gains under 3 meV, or for at most 16 steps (twice, if those still gain over 30), in PBEsol from the ground state's orbitals, and then in each other functional from the last one's. That aims at the state which grows out of the ground state, though where the hole pulls an empty level down, electrons can drift into it. Ge's 3d shell is in the valence, so a hole in its 3p shell stands in for one in 3d. HSE06 took one point of that mesh, plus r²SCAN's change from there to the whole mesh. Charges are Bader's, from critic2, and count the hole's own. They're only a rough guide to a shift, since a hole makes its atom's basin swell, and the border between two atoms of one element moves easily. So a species' gain of Bader electrons overstates what the hole draws from the slab, most of all where its atom is bonded to the surface. A bond here is a distance within about 0.4 Å of the sum of two covalent radii.", "scale": "The calculation gives only differences, so each functional is made to match one measured line of each element, which no shift depends on: Ru 3d5/2 at 280 eV from the Fermi level in ruthenium (as given by the X-Ray Data Booklet), with HSE06 made to match r²SCAN on RuCp2 gas instead; O 1s at 539.9 eV in H2O gas (as given by Ozaki et al., 2016); Si 2p3/2 at 107.1 eV in SiH4 gas (our estimate from the 107.3 eV that Ozaki et al., 2016 give for Si 2p, which we take for the doublet's centre); Ge 3d5/2 at 36.85 eV in GeH4 gas (our estimate from the unresolved doublet's 36.9 eV in Perry and Jolly, 1973, on a later calibration). ", "known_errors": "Our lab check was on bare and ended faces of Si, Ge, diamond and SiC, small organic molecules on Si and Ge, and bare III–V faces. r²SCAN missed 31 measured shifts between two lines of one element in one sample by 0.12 eV on average, or 25% of their mean size (HSE06 by 0.12 eV and PBEsol by 0.14 eV), and by 0.6 at most, and had the right sign in 24 of the 25 of 0.2 eV or more. It missed 6 distances between lines of unlike elements by 0.17 eV on average, or 0.06% (HSE06 by 0.16 eV and PBEsol by 0.24 eV), and by 0.3 at most. In a change of those from one species or surface to another it missed by 0.23 eV, or 25% of the changes' mean size. That met our own marks. It had no case like this one, with such a species on this sort of substrate, so these values' errors may be larger. A transition metal's own line in a compound is less sure: r²SCAN missed 6 measured shifts of Ti, Cr, Fe and Co between gases by 0.45 eV on average, or 18% (HSE06 by 0.30 eV). The scale of Ru is set in a metallic crystal, and carries over to other materials less well. On such scales r²SCAN's binding energies of gases were off from measurements by -0.1 to +0.1 eV for Sn, -1.2 to -0.3 eV for Ti, -1.1 to -0.3 eV for Cr, +0.3 to +0.4 eV for Fe and +0.2 to +0.9 eV for Co (at most 0.3%), and no other element was tested. A distance between such a line and another element's has that error too, and shifts between like compounds should be surer. On the molecules by which we chose the PAW files, r²SCAN's shifts differed on average from those of all-electron PySCF, whose whole core relaxes, by 0.34 eV for Ru (5%; 3 molecules; 0.07 eV in the final-state part alone), 0.03 eV for O (2%; 8 molecules; 0.05 eV in the final-state part alone), 0.18 eV for Si (7%; 6 molecules; 0.11 eV in the final-state part alone) and 0.04 eV for Ge (1%; 5 molecules; 0.10 eV in the final-state part alone). In tests on a few insulators and semiconductors, a line moved by 0.03 eV on average and 0.16 at most with the holes twice as far apart, at the same coverage (21 holes, in PBEsol); by 0.03 eV on average and 0.10 at most with a thicker slab (9 holes, in PBEsol); by 0.01 eV on average and 0.08 at most with a finer k-mesh (15 holes, in PBEsol); by 0.03 eV on average and 0.13 at most with a cutoff of 600 eV and exact projectors (9 holes, in r²SCAN). Between our thin slabs of one compound, the distance of the substrate's own lines from each other varies by up to about 0.4 eV (0.7 in SrTiO₃). No shift of a surface species from a free molecule was checked against measurements, and such a one also has the error of the face's vacuum level. The lines are for this coverage, and include the field of the species in the other cells. In three PBEsol tests outside metals, a quarter of the coverage moved a line by 0.14 to 0.37 eV, or 14 to 27% of the species' change to the vacuum level. A line also depends on its structure: bonds 0.02 Å shorter moved one molecule's Hf 4f by 0.22 eV.", "substrate": {"about": "Its own lines are of a hole on one atom near the clean slab's middle, which is only 4 Å under its outermost atoms, moved by their initial-state shifts to the mean of that element's atoms there.", "binding_energy_eV": {"Si 2p3/2": {"r²SCAN": 103.95, "HSE06": 104.0, "PBEsol": 104.08}, "Ge 3d5/2": {"r²SCAN": 33.63, "HSE06": 33.68, "PBEsol": 33.69}}, "standard_deviation_of_those_atoms'_levels_in_r²SCAN_eV": {"Si": 0.18, "Ge": 0.12}, "electronic_permittivity_in_the_slab's_middle_in_r²SCAN": 12.5, "change_of_the_vacuum_level_from_the_clean_face's_in_r²SCAN_eV": 0.28}, "lines": [{"line": "Ru 3d5/2", "atom": "Ru1", "which_is": "Ru in O3Ru, bonded to 3 O, and to Ge of the surface", "atoms_like_it_with_itself": 1, "bond_lengths_ang": {"O": [1.67, 1.68, 1.96], "surface Ge": [2.55]}, "height_over_the_clean_face's_outermost_heavy_atom_ang": 0.9, "doubt": "Its energy was slow to settle, probably as electrons drifted into a level that the hole pulls down. So every functional's value may include some or all of that transfer, and a measured line may be split, or lie higher. ", "binding_energy_eV": {"r²SCAN": 287.7, "HSE06": 288.16, "PBEsol": 287.34}, "shifts": [{"from": "free RuO4's Ru bonded to 4 O", "eV": {"r²SCAN": -7.95, "HSE06": -8.05, "PBEsol": -7.5}, "initial-state_part_in_r²SCAN_eV": -4.26, "final-state_part_in_r²SCAN_eV": -3.69}], "in_r²SCAN": {"bader_charge_without_and_with_the_hole_e": [1.42, 1.05], "species'_gain_of_bader_electrons_with_the_hole": 0.96, "correction_for_the_hole's_images_already_included_eV": 2.17}}, {"line": "O 1s", "atom": "O2", "which_is": "O, bonded to 2 Si of the surface", "atoms_like_it_with_itself": 1, "bond_lengths_ang": {"surface Si": [1.65, 1.66]}, "height_over_the_clean_face's_outermost_heavy_atom_ang": -0.4, "binding_energy_eV": {"r²SCAN": 535.8, "HSE06": 535.69, "PBEsol": 535.83}, "shifts": [{"from": "free RuO4's O bonded to Ru", "eV": {"r²SCAN": -3.51, "HSE06": -3.69, "PBEsol": -3.59}, "initial-state_part_in_r²SCAN_eV": -2.33, "final-state_part_in_r²SCAN_eV": -1.18}], "in_r²SCAN": {"bader_charge_without_and_with_the_hole_e": [-1.65, -0.98], "species'_gain_of_bader_electrons_with_the_hole": 0.3, "correction_for_the_hole's_images_already_included_eV": 2.29}}, {"line": "O 1s", "atom": "O3", "which_is": "O in O3Ru, bonded to Ru, and to Si of the surface", "atoms_like_it_with_itself": 1, "bond_lengths_ang": {"Ru": [1.96], "surface Si": [1.62]}, "height_over_the_clean_face's_outermost_heavy_atom_ang": 1.6, "binding_energy_eV": {"r²SCAN": 535.18, "HSE06": 535.15, "PBEsol": 535.26}, "shifts": [{"from": "free RuO4's O bonded to Ru", "eV": {"r²SCAN": -4.13, "HSE06": -4.23, "PBEsol": -4.15}, "initial-state_part_in_r²SCAN_eV": -2.55, "final-state_part_in_r²SCAN_eV": -1.58}], "in_r²SCAN": {"bader_charge_without_and_with_the_hole_e": [-1.31, -0.81], "species'_gain_of_bader_electrons_with_the_hole": 0.44, "correction_for_the_hole's_images_already_included_eV": 2.42}}, {"line": "O 1s", "atom": "O4", "which_is": "O in O3Ru, bonded to Ru", "atoms_like_it_with_itself": 2, "bond_lengths_ang": {"Ru": [1.68]}, "height_over_the_clean_face's_outermost_heavy_atom_ang": 0.5, "doubt": "Its energy was slow to settle, probably as electrons drifted into a level that the hole pulls down. So every functional's value may include some or all of that transfer, and a measured line may be split, or lie higher. ", "binding_energy_eV": {"r²SCAN": 534.94, "HSE06": 535.06, "PBEsol": 535.2}, "shifts": [{"from": "free RuO4's O bonded to Ru", "eV": {"r²SCAN": -4.38, "HSE06": -4.32, "PBEsol": -4.21}, "initial-state_part_in_r²SCAN_eV": -1.26, "final-state_part_in_r²SCAN_eV": -3.12}], "in_r²SCAN": {"bader_charge_without_and_with_the_hole_e": [-0.7, -0.54], "species'_gain_of_bader_electrons_with_the_hole": 0.72, "correction_for_the_hole's_images_already_included_eV": 2.22}}, {"line": "Si 2p3/2", "atom": "Si5", "which_is": "surface Si bonded to H and Ge, and to 2 O of the species", "atoms_like_it_with_itself": 1, "bond_lengths_ang": {"H": [1.49], "Ge": [2.37], "species O": [1.62, 1.65]}, "height_over_the_clean_face's_outermost_heavy_atom_ang": 0.9, "binding_energy_eV": {"r²SCAN": 105.57, "HSE06": 105.57, "PBEsol": 105.48}, "shifts": [{"from": "the substrate's own line", "eV": {"r²SCAN": 1.61, "HSE06": 1.56, "PBEsol": 1.39}, "initial-state_part_in_r²SCAN_eV": 0.48, "final-state_part_in_r²SCAN_eV": 1.13}], "in_r²SCAN": {"bader_charge_without_and_with_the_hole_e": [2.44, 1.99], "correction_for_the_hole's_images_already_included_eV": 2.38}}, {"line": "Ge 3d5/2", "atom": "Ge6", "which_is": "surface Ge bonded to 3 Ge, and to Ru of the species", "atoms_like_it_with_itself": 1, "bond_lengths_ang": {"Ge": [2.44, 2.44, 2.49], "species Ru": [2.55]}, "height_over_the_clean_face's_outermost_heavy_atom_ang": -1.2, "binding_energy_eV": {"r²SCAN": 33.93, "HSE06": 34.11, "PBEsol": 33.96}, "shifts": [{"from": "the substrate's own line", "eV": {"r²SCAN": 0.29, "HSE06": 0.42, "PBEsol": 0.27}, "initial-state_part_in_r²SCAN_eV": 0.37, "final-state_part_in_r²SCAN_eV": -0.08}], "in_r²SCAN": {"bader_charge_without_and_with_the_hole_e": [0.15, -0.18], "correction_for_the_hole's_images_already_included_eV": 2.23}}, {"line": "Si 2p3/2", "atom": "Si7", "which_is": "surface Si bonded to 2 Si and Ge, and to O of the species", "atoms_like_it_with_itself": 1, "bond_lengths_ang": {"Si": [2.33, 2.41], "Ge": [2.38], "species O": [1.66]}, "height_over_the_clean_face's_outermost_heavy_atom_ang": -1.3, "binding_energy_eV": {"r²SCAN": 104.77, "HSE06": 104.81, "PBEsol": 104.81}, "shifts": [{"from": "the substrate's own line", "eV": {"r²SCAN": 0.82, "HSE06": 0.81, "PBEsol": 0.72}, "initial-state_part_in_r²SCAN_eV": 0.46, "final-state_part_in_r²SCAN_eV": 0.36}], "in_r²SCAN": {"bader_charge_without_and_with_the_hole_e": [1.01, -0.02], "correction_for_the_hole's_images_already_included_eV": 2.21}}], "agreement_of_the_functionals": {"shifts_whose_sign_they_agree_on": 7, "shifts_whose_sign_they_disagree_on": 0, "their_mean_span": "0.21 eV, or 6% of the shifts' mean size"}, "clean_face's_top_atoms'_binding_energies_in_r²SCAN_eV": ["Ge bonded to H, 2 Ge and Si, 0.0 Å deep: 33.85", "Si bonded to H and 3 Ge, 0.0 Å deep: 104.17", "Ge bonded to H, 2 Si and Ge, 0.0 Å deep: 33.84", "Ge bonded to H and 3 Si, 0.0 Å deep: 33.86", "Si bonded to H, Si and 2 Ge, 0.1 Å deep: 104.14", "Si bonded to H, 2 Si and Ge, 0.1 Å deep: 104.13", "Ge bonded to Si and 3 Ge, 1.2 Å deep: 33.63", "Si bonded to Si and 3 Ge, 1.3 Å deep: 103.95"], "structure": {"about": "In Å, with z along the outward normal. The atoms with lines are numbered, and the rest of the species and the slab's nearest atoms follow.", "cell_ang": [[11.067, 0.0, 0.0], [0.0, 11.067, 0.0], [0.0, 0.0, 22.0]], "atoms": ["Ru1 0.00 0.00 0.00", "O2 2.60 0.09 -1.37", "O3 1.48 -1.12 0.63", "O4 0.50 1.54 -0.44", "Si5 2.93 -0.76 0.00", "Ge6 -0.02 -1.43 -2.11", "Si7 3.16 1.35 -2.29", "O -1.46 -0.53 0.63", "H 3.72 0.10 0.92", "Si 4.41 0.07 -3.78", "Ge 4.25 -2.56 -0.81", "Ge 4.88 2.36 -0.99", "Si 1.58 2.78 -3.42", "Ge -1.33 0.04 -3.55", "Ge -0.77 -3.44 -0.94", "Ge 1.63 -2.57 -3.58", "H -1.21 -3.15 0.49", "H -1.43 3.15 0.49", "H 6.91 0.21 0.43", "Ge -1.74 3.45 -0.98", "Si 0.12 4.27 -2.26", "H 4.45 2.76 0.42", "H 5.10 -3.30 0.24", "Ge 5.73 -1.26 -2.27"]}, "run_times": ["the ground state of a slab in VASP, in PBEsol and then r²SCAN, with its answer to a field (85 atoms): 832 s on 16 vCPUs (Intel Xeon).", "the ground state of a slab in VASP, in PBEsol and then r²SCAN and then HSE06 (85 atoms): 899 s on 16 vCPUs (AMD EPYC).", "a core hole of a slab in VASP, in PBEsol and then r²SCAN, 7 runs (85 atoms): 357 to 574 s each on 16 vCPUs (AMD EPYC, Intel Xeon).", "a core hole of a slab in VASP, in PBEsol and then r²SCAN and then HSE06, 7 runs (85 atoms): 697 to 952 s each on 16 vCPUs (AMD EPYC, Intel Xeon).", "a core hole of a slab in VASP, in r²SCAN, 2 runs (85 atoms): 707 to 791 s each on 16 vCPUs (AMD EPYC).", "a core hole of a slab in VASP, in r²SCAN and then HSE06, 2 runs (85 atoms): 1,229 to 2,005 s each on 16 vCPUs (AMD EPYC)."]}